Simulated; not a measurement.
{"formula": "ScAlF6", "space_group": "Fm-3m", "property": "electric field gradients and quadrupole couplings", "method": {"name": "r²SCAN", "program": "dft", "known_error": "In our tests on 74 crystals, 83 quadrupole couplings of various elements lay typically 10% from the measured ones, and within 25% four times in five, though small ones can be far off."}, "notes": ["The gradients are for atoms at rest. Vzz is the tensor's principal value of largest size.", "The remaining notes are on the crystal's structure and ground state.", "The gap of a halide in r²SCAN is typically 25 to 35% too narrow, by our tests."], "structure": {"cell": {"a": 7.626}, "sites": [["Sc", "4a", 0, 0, 0], ["Al", "4b", 0.5, 0.5, 0.5], ["F", "24e", 0.2636, 0, 0]], "relaxed_in": "r²SCAN", "starting_structure": "a calculated one, made by putting other elements into a structure from the Materials Project or the Crystallography Open Database and relaxing it with the learned potential PET-OMat"}, "values": {"sites": {"Sc": {"Vzz_1e21_V_per_m2": 0.0}, "Al": {"Vzz_1e21_V_per_m2": 0.0}, "F": {"Vzz_1e21_V_per_m2": 9.3, "asymmetry": 0.0, "Vzz_axis": "along ⟨100⟩ (along its bonds to Al and Sc)"}}}, "ground_state": {"method": "r²SCAN", "program": "dft", "energy_above_hull_meV_per_atom": 0, "magnetic_order": "none"}, "notes_on_the_results": {"notes": ["Among the atoms of F, Vzz lies along 3 different directions.", "By Löwdin's projections, F's p orbital along the axis of Vzz holds 1.81 electrons, and the two across it 1.92 each on average. These counts move charge from anions to cations, so they compare only between sites with like neighbours, and to about 0.03 electron. In our tests an imbalance of under 0.2 electron followed the gradient poorly."]}, "run_times": {"this_property": ["r²SCAN single point with electric field gradients (8 atoms, 7×7×7 k-mesh): 3 s on 4 vCPUs (AMD EPYC).", "r²SCAN single point (8 atoms, 7×7×7 k-mesh): 4 s on 4 vCPUs (AMD EPYC).", "Together these used 28 vCPU-seconds."]}}